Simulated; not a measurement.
{"formula": "Mn4Fe2Ga3", "space_group": "P-3m1", "property": "electric field gradients and quadrupole couplings", "method": {"name": "r²SCAN", "program": "dft", "known_error": "In our tests on 74 crystals, none a known magnet or with a U, 83 quadrupole couplings lay typically 10% from the measured ones, but small ones can be far off, and in four salts with nearly degenerate d orbitals Fe's Mössbauer splittings were mostly 1.6 to 3 times too large."}, "notes": ["The gradients are for atoms at rest. Vzz is the tensor's principal value of largest size. A coupling is the size of eQVzz/h, for the isotope's tabulated quadrupole moment Q (Stone, IAEA, INDC(NDS)-0833, 2021). A site's number counts its element's sites in the structure's order.", "The gradients are those of the magnetic state, whose order, uneven filling of the orbitals or slight distortion can give a site a gradient or an asymmetry that the structure's symmetry forbids. Where it makes a site's atoms differ, the largest is given. An NQR line leaves out the hyperfine field of that order, which would split it.", "The remaining notes are on the crystal's structure and ground state.", "r²SCAN puts the magnetic metals Cr, Fe and Co too low in energy beside many of their compounds, so one that has been made can seem unstable, most of all where that element is among its competing phases.", "r²SCAN can give a metal moments that are too large, or that the real one lacks, and can choose the wrong order.", "r²SCAN's large moments on Mn made several metals' volumes over 5% too large in our tests."], "caution": "Some of these results are doubtful; see the notes after them.", "values": {"sites": {"Mn1": {"Vzz_1e21_V_per_m2": 1.1, "asymmetry": 0.0, "isotope": "55Mn", "quadrupole_coupling_size_MHz": 8.79, "highest_NQR_line_MHz": 2.64}, "Mn2": {"Vzz_1e21_V_per_m2": -2.24, "asymmetry": 0.0, "isotope": "55Mn", "quadrupole_coupling_size_MHz": 17.9, "highest_NQR_line_MHz": 5.37}, "Fe": {"Vzz_1e21_V_per_m2": 2.8, "asymmetry": 0.0}, "Ga1": {"Vzz_1e21_V_per_m2": 1.12, "asymmetry": 0.0, "Vzz_axis": "along c (towards a neighbouring Mn)", "isotope": "69Ga", "quadrupole_coupling_size_MHz": 4.65, "highest_NQR_line_MHz": 2.32}, "Ga2": {"Vzz_1e21_V_per_m2": 1.88, "asymmetry": 0.0, "Vzz_axis": "along c (along its bonds to Fe and Mn)", "isotope": "69Ga", "quadrupole_coupling_size_MHz": 7.76, "highest_NQR_line_MHz": 3.88}}}, "structure": {"cell": {"a": 4.231, "c": 7.886}, "sites": [["Mn", "2c", 0, 0, 0.3336], ["Mn", "2d", "1/3", "2/3", 0.1094], ["Fe", "2d", "1/3", "2/3", 0.4428], ["Ga", "1a", 0, 0, 0], ["Ga", "2d", "1/3", "2/3", 0.7579]], "relaxed_in": "r²SCAN", "starting_structure": "a calculated one from the Alexandria database"}, "ground_state": {"method": "r²SCAN", "program": "dft", "energy_above_hull_meV_per_atom": 52, "magnetic_order": "ferromagnetic"}, "notes_on_the_results": {"notes": ["By Löwdin's projections, Ga1's p orbital along the axis of Vzz holds 0.89 electrons, and the two across it 0.91 each on average; Ga2's p orbital along the axis of Vzz holds 0.91 electrons, and the two across it 0.96 each on average. These counts move charge from anions to cations, so they compare only between sites with like neighbours, and to about 0.03 electron. In our tests an imbalance of under 0.2 electron followed the gradient poorly.", "At Mn1, Mn2 and Fe, a coarser mesh of k-points may change the gradient by up to a quarter, or by 0.04 × 10²¹ V/m² where it is small."]}, "run_times": {"this_property": ["r²SCAN single point with electric field gradients, 2 runs (9 atoms, spin-polarised): 49 s (1,800 k-points) and 87 s (3,993 k-points) on 16 vCPUs (AMD EPYC).", "r²SCAN single point (9 atoms, 900 k-points, spin-polarised): 28 s on 16 vCPUs (AMD EPYC).", "Together these used 44 vCPU-minutes."]}}